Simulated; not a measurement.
{"formula": "SrNiPN", "space_group": "P4/nmm", "property": "electric field gradients and quadrupole couplings", "method": {"name": "r²SCAN", "program": "our DFT code", "known_error": "In our tests on 74 crystals, 83 quadrupole couplings of various elements lay typically 10% from the measured ones, and within 25% four times in five, though small ones can be far off."}, "notes": ["The gradients are for atoms at rest. Vzz is the tensor's principal value of largest size. A coupling is the size of eQVzz/h, for the isotope's tabulated quadrupole moment Q (Stone, IAEA, INDC(NDS)-0833, 2021).", "The gradient at Ni is less sure than the known error says. In our repeats of gradients over 0.3 × 10²¹ V/m² that passed our other checks, our DFT code's and VASP's sizes differed by over a quarter at 17 of 48 sites of Ni and 12 of 44 of Ir, against 4% of all others."], "caution": "Some of these results are doubtful; see the notes after them.", "values": {"sites": {"Sr": {"Vzz_1e21_V_per_m2": 2.06, "asymmetry": 0.0, "isotope": "87Sr", "quadrupole_coupling_size_MHz": 15.2, "highest_NQR_line_MHz": 2.54}, "Ni": {"Vzz_1e21_V_per_m2": -1.06, "asymmetry": 0.0, "isotope": "61Ni", "quadrupole_coupling_size_MHz": 4.16, "highest_NQR_line_MHz": 2.08}, "P": {"Vzz_1e21_V_per_m2": -0.63, "asymmetry": 0.0}, "N": {"Vzz_1e21_V_per_m2": 2.2, "asymmetry": 0.0, "Vzz_axis": "along c (towards a neighbouring P)", "isotope": "14N", "quadrupole_coupling_size_MHz": 1.09, "highest_NQR_line_MHz": 0.816}}}, "structure": {"origin_choice": 2, "cell": {"a": 3.79, "c": 8.279}, "sites": [["Sr", "2c", 0.25, 0.25, 0.3411], ["Ni", "2a", 0.75, 0.25, 0], ["P", "2c", 0.25, 0.25, 0.8518], ["N", "2c", 0.25, 0.25, 0.6531]], "relaxed_in": "r²SCAN", "starting_structure": "a guess, made by putting other elements into another crystal's structure, and relaxing or resizing it with learned potentials"}, "ground_state": {"method": "r²SCAN", "program": "our DFT code", "energy_above_hull_meV_per_atom": 0, "magnetic_order": "none"}, "notes_on_the_results": {"notes": ["By Löwdin's projections, N's p orbital along the axis of Vzz holds 1.32 electrons, and the two across it 1.47 each on average. These counts move charge from anions to cations, so they compare only between sites with like neighbours, and to about 0.03 electron. In our tests an imbalance of under 0.2 electron followed the gradient poorly.", "At Sr, Ni and P, a coarser mesh of k-points may change the gradient by up to a quarter, or by 0.04 × 10²¹ V/m² where it is small."]}, "run_times": {"this_property": ["Our DFT code, r²SCAN single point with electric field gradients (8 atoms, 3,150 k-points): 12 s on 16 vCPUs (AMD EPYC).", "Our DFT code, r²SCAN single point with electric field gradients (8 atoms, 1,568 k-points): 22 s on 4 vCPUs (AMD EPYC).", "Our DFT code, r²SCAN single point (8 atoms, 726 k-points): 20 s on 4 vCPUs (AMD EPYC).", "Together these used 6.0 vCPU-minutes."]}}